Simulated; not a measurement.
{"series": "Permittivity and gap: rutile TiO₂ with n times 1 C for Ti, in the lowest arrangement found, stress-free", "what_changes": "the share", "about": "These values are gathered from the members' own records, and the series may have further members that aren't given here. A pair of members is compared in the methods that have both. The methods disagree on it if two put it in opposite orders, each by more than any stated margin, and it's otherwise too close to tell if one is within that margin. Signs are counted likewise. A percentage is null where the mean size is within the margin. Agreement between methods doesn't show that they're right.", "quantities": [{"quantity": "1000 over the mean static permittivity", "methods_and_checks": [{"for": ["n = 0"], "about": "DFT in VASP at 0 K, in small ordered cells, from structures that the learned potential PET-MAD proposed. Each functional has its own relaxations. A ferroelectric cell's permittivity is that of one frozen domain. So a dopant or strain that makes it more polar can lower it here, and yet raise it at room temperature, by bringing the Curie point nearer. No such permittivity has a check against measurements. Of the checks against measurements that bear on such cells, r²SCAN+rVV10 passed 1 and missed 2, as the members' records say. Undoped rutile TiO₂ is much too soft here. Its permittivity in r²SCAN+rVV10 is about 270 along a and 440 along c, against a measured 90 and 167 at room temperature, and 115 and 251 at 4 K (Samara and Peercy). So it probably turns polar too readily with strain or dopants. In PBEsol even the stress-free crystal distorts, by its vibration at (½, ½, ¼), which the real one doesn't."}, {"for": ["n = 1 in 16 formula units, Ti₁₅CO₃₂", "n = 1 in 8 formula units, Ti₇CO₁₆"], "about": "DFT in VASP at 0 K, in small ordered cells, from structures that the learned potential PET-MAD proposed. Each functional has its own relaxations. A ferroelectric cell's permittivity is that of one frozen domain. So a dopant or strain that makes it more polar can lower it here, and yet raise it at room temperature, by bringing the Curie point nearer. No such permittivity has a check against measurements. Of the checks against measurements that bear on such cells, r²SCAN+rVV10 passed 1 and missed 3, as the members' records say. It missed the check of changes with doping and alloying. A doped cell is one arrangement in one shape of cell, either of which can decide the sign of a change. Undoped rutile TiO₂ is much too soft here. Its permittivity in r²SCAN+rVV10 is about 270 along a and 440 along c, against a measured 90 and 167 at room temperature, and 115 and 251 at 4 K (Samara and Peercy). So it probably turns polar too readily with strain or dopants. In PBEsol even the stress-free crystal distorts, by its vibration at (½, ½, ¼), which the real one doesn't."}], "members": [{"member": "n = 0", "note": "Its own record lists a doubt.", "r²SCAN+rVV10": 3.1, "PBEsol": 2.1, "LDA": 4.1}, {"member": "n = 1 in 16 formula units, Ti₁₅CO₃₂", "note": "By formal charges, its ions' shifts give a polarisation in µC/cm² of 22.5 in r²SCAN+rVV10, 22.5 in PBEsol and 23.2 in the LDA. Its own record lists a doubt.", "r²SCAN+rVV10": 6.3, "PBEsol": 2.6, "LDA": 8.3}, {"member": "n = 1 in 8 formula units, Ti₇CO₁₆", "note": "By formal charges, its ions' shifts give a polarisation in µC/cm² of 33.8 in r²SCAN+rVV10, 31.5 in PBEsol and 34.9 in the LDA. Its own record lists a doubt.", "r²SCAN+rVV10": 13.3, "PBEsol": 14.2, "LDA": 14.2}], "agreement": {"margin": 0.4, "all methods": {"on_each_member's_sign": {"agree": 3, "disagree": 0}, "on_each_pair's_order": {"agree": 3, "disagree": 0}}, "PBEsol against r²SCAN+rVV10": {"on_each_member's_sign": {"agree": 3, "disagree": 0}, "on_each_pair's_order": {"agree": 3, "disagree": 0}, "mean_difference": -1.27, "mean_absolute_difference_as_percent_of_the_mean_size": 24.7, "mean_absolute_difference_in_changes_between_members_as_percent_of_their_mean_size": 45.1}, "LDA against r²SCAN+rVV10": {"on_each_member's_sign": {"agree": 3, "disagree": 0}, "on_each_pair's_order": {"agree": 3, "disagree": 0}, "mean_difference": 1.3, "mean_absolute_difference_as_percent_of_the_mean_size": 17.2, "mean_absolute_difference_in_changes_between_members_as_percent_of_their_mean_size": 10.8}}}, {"quantity": "the permittivity between fields of ±1 MV/cm along the most polarisable axis", "methods_and_checks": [{"for": ["n = 0"], "about": "DFT in VASP at 0 K, in small ordered cells, from structures that the learned potential PET-MAD proposed. Each functional has its own relaxations. Of the checks against measurements that bear on such cells, r²SCAN+rVV10 passed none and missed 1, as the members' records say."}, {"for": ["n = 1 in 16 formula units, Ti₁₅CO₃₂", "n = 1 in 8 formula units, Ti₇CO₁₆"], "about": "DFT in VASP at 0 K, in small ordered cells, from structures that the learned potential PET-MAD proposed. Each functional has its own relaxations. Of the checks against measurements that bear on such cells, r²SCAN+rVV10 passed none and missed 1, as the members' records say. A doped cell is one arrangement in one shape of cell, either of which can decide the sign of a change."}], "members": [{"member": "n = 0", "note": "Its own record lists a doubt.", "r²SCAN+rVV10": 304.0, "PBEsol": 415.0, "LDA": 272.0}, {"member": "n = 1 in 16 formula units, Ti₁₅CO₃₂", "note": "Its own record lists a doubt.", "r²SCAN+rVV10": 153.0, "PBEsol": 198.0, "LDA": 138.0}, {"member": "n = 1 in 8 formula units, Ti₇CO₁₆", "note": "Its own record lists a doubt.", "r²SCAN+rVV10": 92.5, "PBEsol": 101.0, "LDA": 86.3}], "agreement": {"margin": 8.2, "all methods": {"on_each_member's_sign": {"agree": 3, "disagree": 0}, "on_each_pair's_order": {"agree": 3, "disagree": 0}}, "PBEsol against r²SCAN+rVV10": {"on_each_member's_sign": {"agree": 3, "disagree": 0}, "on_each_pair's_order": {"agree": 3, "disagree": 0}, "mean_difference": 54.8, "mean_absolute_difference_as_percent_of_the_mean_size": 29.9, "mean_absolute_difference_in_changes_between_members_as_percent_of_their_mean_size": 48.5}, "LDA against r²SCAN+rVV10": {"on_each_member's_sign": {"agree": 3, "disagree": 0}, "on_each_pair's_order": {"agree": 3, "disagree": 0}, "mean_difference": -17.7, "mean_absolute_difference_as_percent_of_the_mean_size": 9.7, "mean_absolute_difference_in_changes_between_members_as_percent_of_their_mean_size": 12.2}}}, {"quantity": "the gap, in eV", "methods_and_checks": [{"for": ["n = 0"], "about": "DFT in VASP at 0 K, in small ordered cells, from structures that the learned potential PET-MAD proposed. Each functional has its own relaxations, but for the hybrids and any G₀W₀, which are on the r²SCAN+rVV10 structures. Of the checks against measurements that bear on such cells, HSE06 passed 1 and missed none, as the members' records say."}, {"for": ["n = 1 in 16 formula units, Ti₁₅CO₃₂", "n = 1 in 8 formula units, Ti₇CO₁₆"], "about": "DFT in VASP at 0 K, in small ordered cells, from structures that the learned potential PET-MAD proposed. Each functional has its own relaxations, but for the hybrids and any G₀W₀, which are on the r²SCAN+rVV10 structures. Of the checks against measurements that bear on such cells, HSE06 passed 1 and missed none, as the members' records say. A doped cell is one arrangement in one shape of cell, either of which can decide the sign of a change."}], "members": [{"member": "n = 0", "note": "Its own record lists a doubt.", "r²SCAN+rVV10": 2.21, "PBEsol": 1.87, "LDA": 1.84, "HSE06": 3.4, "dielectric-dependent hybrid": 3.0, "G₀W₀": 3.56}, {"member": "n = 1 in 16 formula units, Ti₁₅CO₃₂", "note": "Its own record lists a doubt.", "r²SCAN+rVV10": 2.35, "PBEsol": 1.99, "LDA": 1.97, "HSE06": 3.54, "dielectric-dependent hybrid": 3.28}, {"member": "n = 1 in 8 formula units, Ti₇CO₁₆", "note": "Its own record lists a doubt.", "r²SCAN+rVV10": 2.54, "PBEsol": 2.2, "LDA": 2.14, "HSE06": 3.75, "dielectric-dependent hybrid": 3.6}], "agreement": {"margin": 0.02, "all methods": {"on_each_member's_sign": {"agree": 3, "disagree": 0}, "on_each_pair's_order": {"agree": 3, "disagree": 0}}, "PBEsol against r²SCAN+rVV10": {"on_each_member's_sign": {"agree": 3, "disagree": 0}, "on_each_pair's_order": {"agree": 3, "disagree": 0}, "mean_difference": -0.347, "mean_absolute_difference_as_percent_of_the_mean_size": 14.6, "mean_absolute_difference_in_changes_between_members_as_percent_of_their_mean_size": 6.1}, "LDA against r²SCAN+rVV10": {"on_each_member's_sign": {"agree": 3, "disagree": 0}, "on_each_pair's_order": {"agree": 3, "disagree": 0}, "mean_difference": -0.383, "mean_absolute_difference_as_percent_of_the_mean_size": 16.2, "mean_absolute_difference_in_changes_between_members_as_percent_of_their_mean_size": 9.1}, "HSE06 against r²SCAN+rVV10": {"on_each_member's_sign": {"agree": 3, "disagree": 0}, "on_each_pair's_order": {"agree": 3, "disagree": 0}, "mean_difference": 1.2, "mean_absolute_difference_as_percent_of_the_mean_size": 50.6, "mean_absolute_difference_in_changes_between_members_as_percent_of_their_mean_size": 6.1}, "dielectric-dependent hybrid against r²SCAN+rVV10": {"on_each_member's_sign": {"agree": 3, "disagree": 0}, "on_each_pair's_order": {"agree": 3, "disagree": 0}, "mean_difference": 0.927, "mean_absolute_difference_as_percent_of_the_mean_size": 39.2, "mean_absolute_difference_in_changes_between_members_as_percent_of_their_mean_size": 81.8}}}]}